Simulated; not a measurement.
{"formula": "ZnFe2O4", "space_group": "Fd-3m", "property": "an error bar on a formation energy", "method": {"name": "BEEF-vdW's ensemble, starting from the crystal as relaxed in r²SCAN+U (U = 2.5 eV on Fe)", "program": "VASP 6.6.1", "settings": {"compare": "elements"}, "run_in": "BEEF-vdW", "as_run": ["Energies in BEEF-vdW, by VASP. Each spread is one standard deviation over its ensemble of functionals, with the structures and densities held.", "The crystal was relaxed again in BEEF-vdW, from its ground state's magnetic order, and its volume grew by 3.9%."], "by_quantity": ["formation energy: BEEF-vdW, with its ensemble's spread"], "in_general": "The crystal, its elements and competing phases are relaxed in BEEF-vdW, which has an ensemble of variants (Wellendorff et al., 2012). All variants are GGAs with the same dispersion, so their spread misses shared errors. Of our 124 nonmagnetic compounds, 65% had a measured enthalpy within one spread. BEEF-vdW's formation enthalpies averaged 0.18 eV per atom too shallow for insulators, 0.12 for carbides, nitrides and borides, and about right for intermetallics. VASP gives the energies, their parts, forces and stresses, and ASE makes the ensemble's members from the parts. Our own scripts step the structures to their minima, take differences between phases, and work out the members' spread and shares."}, "notes": ["Energies in BEEF-vdW, by VASP. Each spread is one standard deviation over its ensemble of functionals, with the structures and densities held.", "It wasn't set against any competing phase.", "BEEF-vdW is run without the Hubbard U that the ground state had on Fe, so a partly filled shell's gap may shrink or close.", "All the ensemble's functionals are GGAs, so its spread leaves out what a U or exact exchange would do to d or f electrons with moments. Our 124 test compounds had no moments."], "values": {"formation_energy_in_BEEF-vdW_in_eV_per_atom": -1.305, "spread_of_the_formation_energy_over_BEEF-vdW's_ensemble_in_eV_per_atom": 0.24}, "structure": {"origin_choice": 2, "cell": {"a": 8.449}, "sites": [["Zn", "8a", 0.125, 0.125, 0.125], ["Fe", "16d", 0.5, 0.5, 0.5], ["O", "32e", 0.26, 0.26, 0.26]], "relaxed_in": "r²SCAN+U (U = 2.5 eV on Fe)", "starting_structure": "a measured one from the Crystallography Open Database"}, "notes_on_the_results": {"notes": ["The crystal was relaxed again in BEEF-vdW, from its ground state's magnetic order, and its volume grew by 3.9%.", "Formation energy: −1.305 eV per atom, with a spread of 0.240, from hcp Zn (space group P6_3/mmc), ferromagnetic bcc Fe (space group Im-3m) and O₂ molecules."], "on_the_method": {"uncertainty_of_the_calculation": {"formation energy": "0.24 eV per atom"}}}, "run_times": {"this_calculation": ["VASP, BEEF-vdW single point, 2 runs (28 atoms, spin-polarised): 2.4 min (3×3×3 k-mesh, light settings) and 4.5 min (64 k-points) on 32 vCPUs.", "The learned potential PET-OMat, finite-difference Hessian to precondition DFT's relaxation (28 atoms): 13 s on 4 vCPUs (AMD EPYC).", "VASP, BEEF-vdW relaxation (28 atoms, 36 k-points, spin-polarised, 4 steps): 15 min on 32 vCPUs (AMD EPYC).", "VASP, BEEF-vdW single point with its error ensemble (28 atoms, 64 k-points, spin-polarised): 7.3 min on 32 vCPUs (AMD EPYC).", "VASP, BEEF-vdW single point with its error ensemble, 3 runs: from 29 s (2 atoms, 4,400 k-points) to 4.4 min (2 atoms, 1 k-point, spin-polarised) on 16 vCPUs, summing to 5.4 min.", "Together these used 17 vCPU-hours."]}}